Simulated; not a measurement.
{"formula": "Sr2LaIrO6", "space_group": "R-3", "property": "orbital make-up of the electronic states", "method": {"name": "r²SCAN, with Löwdin's projections of the states", "program": "our DFT code", "known_error": "In our tests on 61 crystals, our DFT code and VASP agreed within 0.05 eV on a centre and 1 point on a share nine times in ten, but another choice of orbitals often changes a share by 10 to 60% of itself, and typically moves a centre by 0.1 eV, or by 0.3 for an early metal's d and 0.7 for a metal's p."}, "notes": ["Our DFT code projects the states on free atoms' orbitals, made orthogonal by Löwdin's method, and our own script averages over energy, so counts and shares are approximate.", "A shell's centre is the mean energy of the middle 80% of its filled states, over all its element's atoms, and its marks are the means around their 10% and 90% points. Its count includes its share of the bonds, so a formally empty shell has one too.", "What a shell has below the lowest energy that is counted, as in the 2s bands of N, O and F, is left out, so its count can be short.", "Energies are from the Fermi level, and states are counted down to −12 eV. A shell may have gaps between its marks, so its centre is a mean and needn't be a level. Weight in a distant band can pull a mark far out, and the centre too.", "Densities of states are of both spins, and are converged to about 5%, except beside narrow peaks and in dips. Those at the Fermi level are averaged over about 0.1 eV, so beside a steep edge they take in its tail.", "The rest of the states lies in shells that aren't named, such as most elements' outer s, or in no orbital, as between the atoms. Most metals' empty p shells aren't projected on, so their neighbours' counts and shares take in part of that weight.", "The empty d shell of Sr is projected on for the shares, and not for the counts.", "The d shells of Sr and La are wide enough to take in part of the neighbours' states, so their weight in the filled states and at the Fermi level can be too high.", "The f shell of La is empty in the free atom, so its count is mixed in from other states, and its weight in the filled states and at the Fermi level depends much on the projection.", "These states are calculated without spin–orbit coupling, which would split Ir 5d.", "The remaining notes are on the crystal's structure and ground state.", "Without a U, r²SCAN can turn an insulating oxide or halide with moments into a metal.", "The magnetic orders were compared without spin–orbit coupling, which is strong on Ir, and can change which is lowest.", "r²SCAN can give a metal moments that are too large, or that the real one lacks, and can choose the wrong order."], "caution": "The crystal's structure or ground state is in some doubt; see the notes after the results.", "values": {"filled_shells": {"La 5d": {"electrons_per_atom": 1.3, "centre_eV": -3.81, "lower_mark_eV": -6.4, "upper_mark_eV": -1.5}, "La 4f": {"electrons_per_atom": 0.3, "centre_eV": -2.79, "lower_mark_eV": -5.3, "upper_mark_eV": -1.0}, "Ir 5d": {"electrons_per_atom": 6.3, "centre_eV": -4.57, "lower_mark_eV": -6.5, "upper_mark_eV": -0.5}, "O 2p": {"electrons_per_atom": 5.0, "centre_eV": -3.39, "lower_mark_eV": -6.0, "upper_mark_eV": -1.7}}, "states_at_the_fermi_level_per_eV_per_atom": null, "mean_states_per_eV_per_atom_in_ranges_from_the_fermi_level": {"−1.5 to 0 eV": 0.27, "−0.3 to 0 eV": 0.27, "0 to 0.3 eV": 0.12, "0 to 1.5 eV": 0.13}, "shares_at_the_fermi_level_percent": {"Ir 5d": 54, "O 2p": 36, "La 5d": 3, "Sr 4d": 3, "La 4f": 1, "the rest": 3}, "states_at_the_fermi_level_per_eV_per_atom_of_its_element": null}, "structure": {"cell": {"a": 6.058, "c": 13.977}, "sites": [["Sr", "6c", 0, 0, 0.2637], ["La", "3a", 0, 0, 0], ["Ir", "3b", 0, 0, 0.5], ["O", "18f", 0.0402, 0.4351, 0.2467]], "relaxed_in": "r²SCAN", "starting_structure": "a calculated one, made by putting other elements into a structure from the Materials Project or the Crystallography Open Database and relaxing it with the learned potential PET-OMat"}, "ground_state": {"method": "r²SCAN", "program": "our DFT code", "energy_above_hull_meV_per_atom": 40, "magnetic_order": "ferromagnetic"}, "notes_on_the_results": {"notes": ["No value is given for the states at the Fermi level, since the states vary too steeply with energy there for an average to describe them.", "Within 1.5 eV of the Fermi level the density of states, per eV and atom and averaged over about 0.1 eV, is highest (0.62) at +0.45 eV. It stays above half of that from +0.28 to +0.58 eV. Within 1.5 eV of the Fermi level it is lowest (0.000) at the upper end of that range.", "The remaining notes are on the crystal's structure and ground state.", "Another structure of this formula, one built by analogy with a form of Sr₂CeIrO₆, in space group P2_1/c, lies 6 meV per atom below the crystal.", "The Ir ions lie on a symmetry axis and, by a rough count from the net moment, may have their d level partly filled. Uniform strains that split it led to no clearly lower state, but no run started from a Jahn–Teller distortion that alternates from ion to ion. So r²SCAN could have missed a gap that needs such a distortion, or an order of the orbitals or charges.", "By the formula's charges, its Ir has four 5d electrons, and in an octahedron spin–orbit coupling usually leaves such an ion with no moment (J = 0). So the real crystal may well have no moments on Ir, and no order of them. In our tests K₂OsBr₆ and Ba₂YIrO₆ kept their moments even with the coupling, though both are really non-magnetic (Warzanowski et al., doi:10.1103/PhysRevB.108.125120, 2023; and Hammerath et al., arXiv:1707.06027, 2017)."]}, "run_times": {"this_property": ["Our DFT code, r²SCAN single point with density of states, 2 runs (10 atoms, 7×7×7 k-mesh, 14×14×14 k-mesh for the density of states, spin-polarised): 45 to 61 s each on 16 vCPUs (AMD EPYC).", "Of these, the runs added for the analysis of the shells (methods run: r²SCAN) used 12 vCPU-minutes.", "Of these, the runs added for the analysis of the Fermi level (methods run: r²SCAN) used 16 vCPU-minutes.", "A calculation may also rest on runs that weren't added for it."]}}